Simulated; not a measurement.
{"material": "amorphous Ga₂₉Te₅₉S₁₂", "family": "selector and phase-change alloys", "design": {"base": "Te", "second": "S", "second_percent": 12, "third": "Ga", "third_percent": 29, "fourth": null, "fourth_percent": 0}, "nominal_atomic_percent": {"Ga": 29.0, "S": 12.0, "Te": 59.0}, "method": "A learned potential (a NEP) cooled 6 melts of about 100 atoms (starting temperature 1200 K) at 0.7 K/ps, under 0.3 GPa, and another, PET-MAD, annealed them. r²SCAN+rVV10 then relaxed each glass's atoms and volume at 0 K. The melts were cooled under a load, which was chosen to bring six trial glasses near their measured densities. So fast a quench leaves more disorder than a real glass has, and the composition may really crystallise or unmix. The cells were relaxed in r²SCAN+rVV10 at one k-point, without spin, first by VASP and then more tightly by our DFT code, which moved a cell's atoms by up to 0.81 Å. The density, the neighbours, the spectrum and HSE06's levels are our DFT code's, of the cells as it left them. The moduli, the formation energy and any dielectric constant are VASP's, of the cells as VASP had left them. A cell counts as relaxed if no force is over 0.15 eV/Å. A learned potential proposes how the ions follow a strain or a field, and directions in which it slides are pinned. That can leave one cell's modulus a fifth too high. The moduli are Voigt's averages, an upper bound. Neighbours are counted within 0.4 Å of the sum of their covalent radii but not across four-membered rings, and their means are over the atoms. The mean bond length averages each kind of bond's median. The formation energy is from the elements' crystals and molecules, whose runs had their own cutoff and k-meshes, with no correction. The electrons' responses are plain r²SCAN's. The spectrum is our DFT code's, of independent electrons on a 2×2×2 mesh, with the empty bands raised by HSE06's shift. Tauc's line is fitted where α is 100,000 to 400,000 per cm. The index is at 1550 nm, from that spectrum alone. The index leaves out the defects' absorption, below the Tauc gap or under 0.25 eV in r²SCAN. From that cut up to the foot of the range of Tauc's fit, or to 0.2 eV above the cut if that is higher, ε₂ is capped by a curve of Tauc's form, (1 − cut/E)², which is scaled to meet the spectrum there, so that ε₂ falls to zero with no step. That shape is a choice. The index's standard error holds the cut and the cap still. A nearly gapless cell's index can be a fifth from the others'. The gap between a cell's HSE06 levels is left out where its gap at Γ in r²SCAN+rVV10 is under 0.25 eV, as such a cell may have a lower state with spin.", "check_against_measurements": {"summary": "Against measurements on chalcogenide films and glasses, this method's mean error, and its root-mean-square error in a change, were: density 3% low and 4% (32 cases, and 1 with no value); Young's modulus 14% low and 20% (32 cases); index 7% high and 11% (18 cases); dielectric constant κ 4% high and 24% (8 cases, and 2 with no value); Tauc gap 22% low and 29% (27 cases). Over amorphous materials of all sorts, they were 1% high and 2% for 50 bond lengths, and 1% high and 13% for 53 coordination numbers. Between like materials the Tauc gap did no better than predicting no change. There were too few cases to judge dielectric constant κ. No formation energy or thermal conductivity was compared. The check didn't have the cap on the spectrum, or our DFT code's relaxation, spectra and levels, so the errors with those are untested.", "properties": {"density": {"bar": "met", "least_change_taken_as_resolved": "10%"}, "Young's modulus": {"bar": "missed, with an error in a change of 20%, against a bar of 13% and 44% for predicting no change", "least_change_taken_as_resolved": "22%"}, "refractive index": {"bar": "missed, with an error in a change of 11%, against a bar of 3.5% and 22% for predicting no change", "least_change_taken_as_resolved": "13%"}, "mean bond length": {"bar": "missed, with an error in a change of 2.7% among films, against a bar of 2% and 22% for predicting no change", "least_change_taken_as_resolved": "4%"}, "mean coordination number": {"bar": "missed, with an error in a change of 13% (15% among films), against a bar of 10% and 69% for predicting no change", "least_change_taken_as_resolved": "17%"}}, "failed": {"Tauc gap, between like materials": "an error in a change of 29%, against a bar of 9% and 24% for predicting no change"}}, "density_g_per_cm3": {"mean": 5.117, "standard_error": 0.021, "cells": 6}, "youngs_modulus_gpa": null, "refractive_index": {"mean": 3.398, "standard_error": 0.03, "cells": 6}, "tauc_gap_ev": {"mean": 0.876, "standard_error": 0.046, "cells": 6}, "mean_coordination": {"mean": 2.937, "standard_error": 0.013, "cells": 6}, "mean_bond_length_angstrom": {"mean": 2.61, "standard_error": 0.005, "cells": 6}, "formation_energy_ev_per_atom": {"mean": -0.263, "standard_error": 0.002, "cells": 6}, "reuss_lower_bound_on_youngs_modulus_gpa": null, "neighbours": {"Ga": {"S": {"number": 1.103, "median_distance_angstrom": 2.314}, "Te": {"number": 2.897, "median_distance_angstrom": 2.637}}, "S": {"Ga": {"number": 2.667, "median_distance_angstrom": 2.314}}, "Te": {"Ga": {"number": 1.424, "median_distance_angstrom": 2.637}, "Te": {"number": 1.045, "median_distance_angstrom": 2.843}}}, "spectrum": {"note": "Near and below the gap it includes the defect states that so fast a quench leaves. There one cell's transition can dominate, and so coarse a mesh can exaggerate it. Points that those lowest transitions dominate are left out.", "photon_energy_ev": [0.9, 1.4, 1.9, 2.4, 2.9, 3.4, 3.9], "epsilon_2": [3.688, 3.975, 7.161, 9.723, 10.286, 10.015, 9.231]}, "each_cells_hse06_gap_between_levels_at_gamma_ev": null, "hse06_shift_of_the_spectrum_ev": 0.323, "each_cells_refractive_index": [3.307, 3.424, 3.474, 3.378, 3.48, 3.32], "notes_on_the_results": {"why_null": "Values of each_cells_hse06_gap_between_levels_at_gamma_ev, youngs_modulus_gpa and reuss_lower_bound_on_youngs_modulus_gpa that aren't known to be sound are left out.", "remarks": ["Cell 1 gave no response to a field. As VASP had left it, its gap in r²SCAN is under 0.25 eV, which is too narrow for a finite field.", "Cell 2 gave no response to a field. As VASP had left it, its gap in r²SCAN is under 0.25 eV, which is too narrow for a finite field.", "Cell 3 gave no response to a field. As VASP had left it, its gap in r²SCAN is under 0.25 eV, which is too narrow for a finite field.", "Cell 4 gave no response to a field. As VASP had left it, its gap in r²SCAN is under 0.25 eV, which is too narrow for a finite field.", "HSE06's highest filled and lowest empty levels at Γ may be a defect's.", "HSE06's shift is how much further apart it puts the six levels on each side of the gap, on average, than r²SCAN does.", "Tauc's line is fitted to the cells' mean r²SCAN spectrum of independent electrons, raised by HSE06's shift, where α is 100,000 to 400,000 cm⁻¹.", "The cells that have a spectrum have a mean density of 5.117 g/cm³.", "The index depends on the place and the shape of its cut. With a linear ramp from 0.2 eV below the cut to 0.2 eV above it, in place of the cap, it would be 3.584."]}, "run_times": ["melt and quench on a learned NEP in LAMMPS, and an anneal on PET-MAD-S 1.6, 6 runs (98 to 102 atoms): 974 to 1,179 s each on 4 vCPUs (AMD EPYC).", "r²SCAN+rVV10 relaxation in our DFT code, 6 runs (98 to 102 atoms): 129 to 278 s each on 8 vCPUs (AMD EPYC, Intel Xeon).", "r²SCAN optical spectrum and HSE06 levels in our DFT code, 6 runs (98 to 102 atoms): 115 to 226 s each on 16 vCPUs (AMD EPYC, Intel Xeon)."]}